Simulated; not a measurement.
{"material": "amorphous Ca₂La₂O₅ on 4H-SiC", "family": "amorphous insulators on GaN and silicon carbide", "design": {"channel": "4H-SiC", "host": "Ca", "guest": "La", "share": 0.5, "nitrogen": 0}, "what": "one periodic stack of amorphous Ca₂La₂O₅ and 4H-SiC(0001), with two interfaces", "formula": "Ca20La20C120H24O62Si120", "method": "Quenched from the melt with the learned potential PET-MAD, and partly relaxed in r²SCAN with the channel's inner planes held. The barriers use this stack's line-up, HSE06 edges for the channel, and dielectric-dependent PBE0 edges for the vibrating glass. The channel is two mirrored halves, whose backs are capped with hydrogen and face each other across a gap.", "check_against_measurements": {"summary": "Barriers for holes were compared with 18 photoemission values from three groups, mostly of simple oxides on GaN. A change of insulator within one group's values was 0.63 eV off, against 1.03 eV for predicting no change, but among the metal oxides alone it was hardly better than predicting no change. Barriers for electrons failed the same check (1.6 eV off, no better than no change), and oxynitrides, the interface's own dipole and the other properties are unchecked.", "properties": {"barrier for holes": {"bar": "missed, with an error in a change of 0.63 eV, where 0.5 was allowed and predicting no change gives 1.03", "least_change_taken_as_resolved": "0.65 eV"}}, "failed": {"barrier for electrons": "an error in a change of 1.63 eV, against a bar of 0.50 and 1.60 for predicting no change"}}, "known_limit": "Against 12 measured cases on GaN and SiC, ten of this method's conduction edges were within about 0.8 eV, as often high as low. MgO's was about 3 eV too low, and that of an oxide of Al and Ti 1.5 eV too high. So a change in the barrier for electrons between insulators was no better than predicting none.", "caveats": ["By our own rule, a cell is partly crystallised if its cations' strongest Bragg peak is over half a perfect crystal's. Glassy ones have 0.15 to 0.4 of it, and some lie between.", "The hybrid's gaps of these glasses can miss those of real films by about 2 eV either way. Silica's is 9.9 eV against a measured 8.9 (Afanas'ev and Stesmans, 2000), and MgO's barriers on GaN are 2.3 eV for holes and 0.1 for electrons, against a measured 1.2 and 2.8 (Supardan and colleagues, 2019)."], "quench_ps": 13.8, "partly_crystallised": false, "strongest_bragg_peak_of_the_cations": 0.483, "barriers_ev": {"electrons": 0.288, "holes": 1.632}, "r2scan_gap_at_one_k_point_ev": 1.137, "largest_force_left_ev_angstrom": 0.089, "structure_from_learned_potential": {"lattice_angstrom": [[9.228, 5.328, 0.0], [-9.228, 5.328, 0.0], [0.0, 0.0, 48.4]], "sites_fractional": [["Si", 0.9984, 0.4984, 0.5669], ["Si", 0.1677, 0.8378, 0.5684], ["Si", 0.0027, 0.0023, 0.5685], ["Si", 0.1671, 0.3363, 0.5671], ["Si", 0.3335, 0.6696, 0.5574], ["Si", 0.3368, 0.1722, 0.5679], ["Si", 0.5041, 0.5017, 0.5629], ["Si", 0.6542, 0.8234, 0.5665], ["Si", 0.4983, 0.0022, 0.5672], ["Si", 0.6718, 0.3414, 0.5669], ["Si", 0.8342, 0.6723, 0.5684], ["Si", 0.8302, 0.1621, 0.569], ["C", 0.1655, 0.6683, 0.5536], ["C", 0.333, 0.0031, 0.5539], ["C", 0.1685, 0.1702, 0.5542], ["C", 0.335, 0.502, 0.5526], ["C", 0.4984, 0.8371, 0.5517], ["C", 0.5015, 0.3339, 0.5527], ["C", 0.6676, 0.6669, 0.5523], ["C", 0.8292, 0.9947, 0.555], ["C", 0.6671, 0.1687, 0.5543], ["C", 0.8365, 0.5059, 0.5533], ["C", 0.0021, 0.8362, 0.5541], ["C", 0.9981, 0.331, 0.5539], ["Si", 0.1654, 0.6673, 0.5137], ["Si", 0.3329, 0.0011, 0.5149], ["Si", 0.1663, 0.1664, 0.515], ["Si", 0.3336, 0.4993, 0.513], ["Si", 0.5008, 0.8353, 0.513], ["Si", 0.5005, 0.3331, 0.514], ["Si", 0.6679, 0.6668, 0.5139], ["Si", 0.8331, 0.9992, 0.5154], ["Si", 0.6671, 0.1674, 0.5151], ["Si", 0.8337, 0.5009, 0.5147], ["Si", 0.0005, 0.8343, 0.5151], ["Si", 0.9984, 0.3316, 0.5149], ["C", 0.1667, 0.5, 0.5013], ["C", 0.3333, 0.8333, 0.5013], ["C", 0.1667, 1.0, 0.5013], ["C", 0.3333, 0.3333, 0.5013], ["C", 0.5, 0.6667, 0.5013], ["C", 0.5, 0.1667, 0.5013], ["C", 0.6667, 0.5, 0.5013], ["C", 0.8333, 0.8333, 0.5013], ["C", 0.6667, 1.0, 0.5013], ["C", 0.8333, 0.3333, 0.5013], ["C", 0.0, 0.6667, 0.5013], ["C", 0.0, 0.1667, 0.5013], ["Si", 0.1667, 0.5, 0.4622], ["Si", 0.3333, 0.8333, 0.4622], ["Si", 0.1667, 1.0, 0.4622], ["Si", 0.3333, 0.3333, 0.4622], ["Si", 0.5, 0.6667, 0.4622], ["Si", 0.5, 0.1667, 0.4622], ["Si", 0.6667, 0.5, 0.4622], ["Si", 0.8333, 0.8333, 0.4622], ["Si", 0.6667, 1.0, 0.4622], ["Si", 0.8333, 0.3333, 0.4622], ["Si", 0.0, 0.6667, 0.4622], ["Si", 0.0, 0.1667, 0.4622], ["C", 0.1667, 0.6667, 0.4491], ["C", 0.3333, 0.0, 0.4491], ["C", 0.1667, 0.1667, 0.4491], ["C", 0.3333, 0.5, 0.4491], ["C", 0.5, 0.8333, 0.4491], ["C", 0.5, 0.3333, 0.4491], ["C", 0.6667, 0.6667, 0.4491], ["C", 0.8333, 0.0, 0.4491], ["C", 0.6667, 0.1667, 0.4491], ["C", 0.8333, 0.5, 0.4491], ["C", 0.0, 0.8333, 0.4491], ["C", 0.0, 0.3333, 0.4491], ["Si", 0.1667, 0.6667, 0.4101], ["Si", 0.3333, 0.0, 0.4101], ["Si", 0.1667, 0.1667, 0.4101], ["Si", 0.3333, 0.5, 0.4101], ["Si", 0.5, 0.8333, 0.4101], ["Si", 0.5, 0.3333, 0.4101], ["Si", 0.6667, 0.6667, 0.4101], ["Si", 0.8333, 0.0, 0.4101], ["Si", 0.6667, 0.1667, 0.4101], ["Si", 0.8333, 0.5, 0.4101], ["Si", 0.0, 0.8333, 0.4101], ["Si", 0.0, 0.3333, 0.4101], ["C", 1.0, 0.5, 0.3972], ["C", 0.1667, 0.8333, 0.3972], ["C", 0.0, 0.0, 0.3972], ["C", 0.1667, 0.3333, 0.3972], ["C", 0.3333, 0.6667, 0.3972], ["C", 0.3333, 0.1667, 0.3972], ["C", 0.5, 0.5, 0.3972], ["C", 0.6667, 0.8333, 0.3972], ["C", 0.5, 1.0, 0.3972], ["C", 0.6667, 0.3333, 0.3972], ["C", 0.8333, 0.6667, 0.3972], ["C", 0.8333, 0.1667, 0.3972], ["Si", 1.0, 0.5, 0.3581], ["Si", 0.1667, 0.8333, 0.3581], ["Si", 0.0, 0.0, 0.3581], ["Si", 0.1667, 0.3333, 0.3581], ["Si", 0.3333, 0.6667, 0.3581], ["Si", 0.3333, 0.1667, 0.3581], ["Si", 0.5, 0.5, 0.3581], ["Si", 0.6667, 0.8333, 0.3581], ["Si", 0.5, 1.0, 0.3581], ["Si", 0.6667, 0.3333, 0.3581], ["Si", 0.8333, 0.6667, 0.3581], ["Si", 0.8333, 0.1667, 0.3581], ["C", 0.1667, 0.6667, 0.3451], ["C", 0.3333, 0.0, 0.3451], ["C", 0.1667, 0.1667, 0.3451], ["C", 0.3333, 0.5, 0.3451], ["C", 0.5, 0.8333, 0.3451], ["C", 0.5, 0.3333, 0.3451], ["C", 0.6667, 0.6667, 0.3451], ["C", 0.8333, 0.0, 0.3451], ["C", 0.6667, 0.1667, 0.3451], ["C", 0.8333, 0.5, 0.3451], ["C", 0.0, 0.8333, 0.3451], ["C", 0.0, 0.3333, 0.3451], ["H", 0.1667, 0.6667, 0.323], ["H", 0.3333, 0.0, 0.323], ["H", 0.1667, 0.1667, 0.323], ["H", 0.3333, 0.5, 0.323], ["H", 0.5, 0.8333, 0.323], ["H", 0.5, 0.3333, 0.323], ["H", 0.6667, 0.6667, 0.323], ["H", 0.8333, 0.0, 0.323], ["H", 0.6667, 0.1667, 0.323], ["H", 0.8333, 0.5, 0.323], ["H", 0.0, 0.8333, 0.323], ["H", 0.0, 0.3333, 0.323], ["Si", 0.0014, 0.5073, 0.9994], ["Si", 0.1746, 0.8383, 0.9994], ["Si", 0.9992, 0.997, 0.9981], ["Si", 0.1695, 0.3311, 0.9988], ["Si", 0.3294, 0.6628, 0.9995], ["Si", 0.3403, 0.1734, 0.9984], ["Si", 0.5004, 0.5027, 0.0062], ["Si", 0.6626, 0.8343, 0.9986], ["Si", 0.5049, 0.0073, 0.0], ["Si", 0.6728, 0.3381, 0.0007], ["Si", 0.8312, 0.6661, 0.9985], ["Si", 0.8377, 0.1708, 0.9971], ["C", 0.1684, 0.6692, 0.0133], ["C", 0.338, 0.0067, 0.0128], ["C", 0.1679, 0.1649, 0.012], ["C", 0.3312, 0.4988, 0.0137], ["C", 0.497, 0.8338, 0.0123], ["C", 0.5041, 0.3361, 0.0139], ["C", 0.6688, 0.6716, 0.0134], ["C", 0.8334, 0.0013, 0.0113], ["C", 0.6726, 0.1707, 0.0129], ["C", 0.8352, 0.5042, 0.0135], ["C", 0.0009, 0.8322, 0.0117], ["C", 0.0035, 0.3369, 0.0114], ["Si", 0.1669, 0.6672, 0.0519], ["Si", 0.3339, 0.0012, 0.0517], ["Si", 0.1664, 0.1657, 0.0513], ["Si", 0.3324, 0.4997, 0.0526], ["Si", 0.4993, 0.8336, 0.0515], ["Si", 0.5004, 0.3332, 0.0527], ["Si", 0.6676, 0.668, 0.0524], ["Si", 0.8334, 0.0007, 0.051], ["Si", 0.6683, 0.1673, 0.0517], ["Si", 0.8341, 0.5011, 0.052], ["Si", 0.0001, 0.833, 0.0512], ["Si", 0.0002, 0.3335, 0.0511], ["C", 0.1667, 0.5, 0.0649], ["C", 0.3333, 0.8333, 0.0649], ["C", 0.1667, 1.0, 0.0649], ["C", 0.3333, 0.3333, 0.0649], ["C", 0.5, 0.6667, 0.0649], ["C", 0.5, 0.1667, 0.0649], ["C", 0.6667, 0.5, 0.0649], ["C", 0.8333, 0.8333, 0.0649], ["C", 0.6667, 1.0, 0.0649], ["C", 0.8333, 0.3333, 0.0649], ["C", 0.0, 0.6667, 0.0649], ["C", 0.0, 0.1667, 0.0649], ["Si", 0.1667, 0.5, 0.104], ["Si", 0.3333, 0.8333, 0.104], ["Si", 0.1667, 1.0, 0.104], ["Si", 0.3333, 0.3333, 0.104], ["Si", 0.5, 0.6667, 0.104], ["Si", 0.5, 0.1667, 0.104], ["Si", 0.6667, 0.5, 0.104], ["Si", 0.8333, 0.8333, 0.104], ["Si", 0.6667, 1.0, 0.104], ["Si", 0.8333, 0.3333, 0.104], ["Si", 0.0, 0.6667, 0.104], ["Si", 0.0, 0.1667, 0.104], ["C", 0.1667, 0.6667, 0.1171], ["C", 0.3333, 0.0, 0.1171], ["C", 0.1667, 0.1667, 0.1171], ["C", 0.3333, 0.5, 0.1171], ["C", 0.5, 0.8333, 0.1171], ["C", 0.5, 0.3333, 0.1171], ["C", 0.6667, 0.6667, 0.1171], ["C", 0.8333, 0.0, 0.1171], ["C", 0.6667, 0.1667, 0.1171], ["C", 0.8333, 0.5, 0.1171], ["C", 0.0, 0.8333, 0.1171], ["C", 0.0, 0.3333, 0.1171], ["Si", 0.1667, 0.6667, 0.1561], ["Si", 0.3333, 0.0, 0.1561], ["Si", 0.1667, 0.1667, 0.1561], ["Si", 0.3333, 0.5, 0.1561], ["Si", 0.5, 0.8333, 0.1561], ["Si", 0.5, 0.3333, 0.1561], ["Si", 0.6667, 0.6667, 0.1561], ["Si", 0.8333, 0.0, 0.1561], ["Si", 0.6667, 0.1667, 0.1561], ["Si", 0.8333, 0.5, 0.1561], ["Si", 0.0, 0.8333, 0.1561], ["Si", 0.0, 0.3333, 0.1561], ["C", 1.0, 0.5, 0.169], ["C", 0.1667, 0.8333, 0.169], ["C", 0.0, 0.0, 0.169], ["C", 0.1667, 0.3333, 0.169], ["C", 0.3333, 0.6667, 0.169], ["C", 0.3333, 0.1667, 0.169], ["C", 0.5, 0.5, 0.169], ["C", 0.6667, 0.8333, 0.169], ["C", 0.5, 1.0, 0.169], ["C", 0.6667, 0.3333, 0.169], ["C", 0.8333, 0.6667, 0.169], ["C", 0.8333, 0.1667, 0.169], ["Si", 1.0, 0.5, 0.2081], ["Si", 0.1667, 0.8333, 0.2081], ["Si", 0.0, 0.0, 0.2081], ["Si", 0.1667, 0.3333, 0.2081], ["Si", 0.3333, 0.6667, 0.2081], ["Si", 0.3333, 0.1667, 0.2081], ["Si", 0.5, 0.5, 0.2081], ["Si", 0.6667, 0.8333, 0.2081], ["Si", 0.5, 1.0, 0.2081], ["Si", 0.6667, 0.3333, 0.2081], ["Si", 0.8333, 0.6667, 0.2081], ["Si", 0.8333, 0.1667, 0.2081], ["C", 0.1667, 0.6667, 0.2211], ["C", 0.3333, 0.0, 0.2211], ["C", 0.1667, 0.1667, 0.2211], ["C", 0.3333, 0.5, 0.2211], ["C", 0.5, 0.8333, 0.2211], ["C", 0.5, 0.3333, 0.2211], ["C", 0.6667, 0.6667, 0.2211], ["C", 0.8333, 0.0, 0.2211], ["C", 0.6667, 0.1667, 0.2211], ["C", 0.8333, 0.5, 0.2211], ["C", 0.0, 0.8333, 0.2211], ["C", 0.0, 0.3333, 0.2211], ["H", 0.1667, 0.6667, 0.2432], ["H", 0.3333, 0.0, 0.2432], ["H", 0.1667, 0.1667, 0.2432], ["H", 0.3333, 0.5, 0.2432], ["H", 0.5, 0.8333, 0.2432], ["H", 0.5, 0.3333, 0.2432], ["H", 0.6667, 0.6667, 0.2432], ["H", 0.8333, 0.0, 0.2432], ["H", 0.6667, 0.1667, 0.2432], ["H", 0.8333, 0.5, 0.2432], ["H", 0.0, 0.8333, 0.2432], ["H", 0.0, 0.3333, 0.2432], ["O", 0.7347, 0.9396, 0.8064], ["O", 0.989, 0.9049, 0.83], ["Ca", 0.2932, 0.7635, 0.7522], ["Ca", 0.2378, 0.535, 0.6826], ["O", 0.3484, 0.1052, 0.7307], ["Ca", 0.2637, 0.53, 0.8153], ["O", 0.1826, 0.3301, 0.9652], ["O", 0.5909, 0.9063, 0.9074], ["O", 0.2309, 0.3675, 0.7183], ["O", 0.4739, 0.7024, 0.8389], ["O", 0.1715, 0.3201, 0.6577], ["La", 0.5823, 0.1843, 0.6331], ["O", 0.1286, 0.6314, 0.6547], ["O", 0.0082, 0.5049, 0.5997], ["La", 0.1361, 0.7964, 0.6845], ["O", 0.8428, 0.1799, 0.9631], ["O", 0.828, 0.1515, 0.6025], ["O", 0.4921, 0.3259, 0.6569], ["O", 0.6065, 0.7874, 0.5982], ["O", 0.3805, 0.9536, 0.658], ["La", 0.3612, 0.2604, 0.6972], ["Ca", 0.5119, 0.6912, 0.8854], ["O", 0.6858, 0.5009, 0.8503], ["Ca", 0.7777, 0.4266, 0.6926], ["Ca", 0.1787, 0.1461, 0.9385], ["O", 0.614, 0.4685, 0.7206], ["O", 0.9328, 0.3119, 0.7942], ["O", 0.644, 0.1965, 0.8391], ["Ca", 0.5325, 0.126, 0.7531], ["O", 0.9294, 0.4735, 0.73], ["Ca", 0.6711, 0.1945, 0.938], ["O", 0.3646, 0.2032, 0.9654], ["O", 0.6552, 0.0534, 0.7279], ["O", 0.5158, 0.0216, 0.9665], ["O", 0.6759, 0.3595, 0.5998], ["Ca", 0.4572, 0.5412, 0.7437], ["La", 0.5304, 0.9492, 0.8258], ["O", 0.1009, 0.8012, 0.76], ["O", 0.6467, 0.8207, 0.9654], ["La", 0.9798, 0.1253, 0.8109], ["La", 0.0656, 0.4059, 0.9349], ["O", 0.6362, 0.63, 0.9115], ["Ca", 0.1879, 0.3226, 0.8792], ["Ca", 0.9988, 0.1213, 0.681], ["O", 0.4292, 0.6427, 0.6542], ["O", 0.8693, 0.6149, 0.7995], ["Ca", 0.1924, 0.0196, 0.6292], ["La", 0.1318, 0.9673, 0.8756], ["Ca", 0.0147, 0.7239, 0.9383], ["La", 0.7311, 0.9109, 0.7535], ["La", 0.5198, 0.2707, 0.8678], ["La", 0.3899, 0.8327, 0.9379], ["La", 0.3938, 0.4395, 0.63], ["La", 0.8049, 0.9228, 0.9291], ["Ca", 0.7984, 0.5863, 0.8912], ["O", 0.7732, 0.9405, 0.669], ["La", 0.1181, 0.8081, 0.8078], ["O", 0.3518, 0.1882, 0.6013], ["Ca", 0.7952, 0.9185, 0.6229], ["O", 0.1443, 0.0339, 0.6794], ["O", 0.8794, 0.6519, 0.6751], ["O", 0.3151, 0.6386, 0.9662], ["O", 0.6327, 0.3459, 0.9083], ["O", 0.5657, 0.7485, 0.7207], ["O", 0.1748, 0.836, 0.6017], ["O", 0.9985, 0.5224, 0.966], ["O", 0.4364, 0.9378, 0.7836], ["O", 0.8042, 0.3234, 0.6545], ["Ca", 0.003, 0.3403, 0.6287], ["O", 0.6732, 0.348, 0.9674], ["O", 0.2963, 0.1982, 0.8909], ["O", 0.9402, 0.8328, 0.9032], ["O", 0.9949, 0.9879, 0.9644], ["O", 0.1894, 0.3642, 0.5998], ["O", 0.0127, 0.0083, 0.602], ["O", 0.8081, 0.655, 0.9649], ["O", 0.876, 0.8358, 0.7291], ["O", 0.276, 0.5456, 0.899], ["La", 0.569, 0.4677, 0.9455], ["O", 0.1954, 0.8449, 0.9663], ["Ca", 0.3285, 0.774, 0.6268], ["La", 0.8396, 0.6208, 0.7506], ["O", 0.8253, 0.6844, 0.6012], ["O", 0.2967, 0.7484, 0.7073], ["O", 0.9894, 0.5496, 0.9018], ["La", 0.536, 0.898, 0.6893], ["Ca", 0.1084, 0.9982, 0.7411], ["Ca", 0.7286, 0.7241, 0.6912], ["O", 0.098, 0.5974, 0.8306], ["O", 0.4922, 0.9864, 0.6002], ["O", 0.2259, 0.8562, 0.906], ["O", 0.2633, 0.5505, 0.7691], ["Ca", 0.8943, 0.5671, 0.6313], ["O", 0.0192, 0.1877, 0.9105], ["La", 0.8511, 0.4192, 0.8237], ["O", 0.2845, 0.9123, 0.846], ["La", 0.7174, 0.7099, 0.8193], ["La", 0.1906, 0.6778, 0.8754], ["La", 0.0489, 0.3641, 0.7501], ["O", 0.651, 0.6669, 0.7748], ["O", 0.9993, 0.109, 0.7636], ["O", 0.1743, 0.3093, 0.8341]]}, "structure_after_r2scan": {"lattice_angstrom": [[9.228, 5.328, 0.0], [-9.228, 5.328, 0.0], [0.0, 0.0, 48.4]], "sites_fractional": [["Si", 0.9969, 0.496, 0.5671], ["Si", 0.166, 0.8348, 0.568], ["Si", 0.999, 0.9988, 0.5681], ["Si", 0.165, 0.3327, 0.5669], ["Si", 0.3332, 0.6684, 0.5576], ["Si", 0.3324, 0.1673, 0.568], ["Si", 0.5042, 0.5011, 0.5579], ["Si", 0.6539, 0.8221, 0.5665], ["Si", 0.4959, 0.9982, 0.5671], ["Si", 0.6711, 0.338, 0.5675], ["Si", 0.835, 0.668, 0.5688], ["Si", 0.8281, 0.1602, 0.5684], ["C", 0.1646, 0.6654, 0.5536], ["C", 0.3317, 0.001, 0.5538], ["C", 0.1662, 0.1672, 0.5541], ["C", 0.3341, 0.4999, 0.5524], ["C", 0.4981, 0.8347, 0.5517], ["C", 0.4999, 0.3321, 0.5535], ["C", 0.6691, 0.6664, 0.5523], ["C", 0.8275, 0.9933, 0.5547], ["C", 0.6648, 0.1664, 0.5544], ["C", 0.8345, 0.5022, 0.5536], ["C", 0.0001, 0.8334, 0.5541], ["C", 0.9972, 0.3293, 0.554], ["Si", 0.1656, 0.6671, 0.5137], ["Si", 0.3323, 0.0005, 0.515], ["Si", 0.1654, 0.1654, 0.515], ["Si", 0.3328, 0.4992, 0.5124], ["Si", 0.5004, 0.835, 0.513], ["Si", 0.5003, 0.3322, 0.5137], ["Si", 0.6689, 0.6674, 0.5134], ["Si", 0.8325, 0.9988, 0.5153], ["Si", 0.6668, 0.1671, 0.5152], ["Si", 0.8338, 0.5001, 0.5149], ["Si", 0.0003, 0.8336, 0.5152], ["Si", 0.9979, 0.3309, 0.515], ["C", 0.1667, 0.5, 0.5013], ["C", 0.3333, 0.8333, 0.5013], ["C", 0.1667, 1.0, 0.5013], ["C", 0.3333, 0.3333, 0.5013], ["C", 0.5, 0.6667, 0.5013], ["C", 0.5, 0.1667, 0.5013], ["C", 0.6667, 0.5, 0.5013], ["C", 0.8333, 0.8333, 0.5013], ["C", 0.6667, 1.0, 0.5013], ["C", 0.8333, 0.3333, 0.5013], ["C", 0.0, 0.6667, 0.5013], ["C", 0.0, 0.1667, 0.5013], ["Si", 0.1667, 0.5, 0.4622], ["Si", 0.3333, 0.8333, 0.4622], ["Si", 0.1667, 1.0, 0.4622], ["Si", 0.3333, 0.3333, 0.4622], ["Si", 0.5, 0.6667, 0.4622], ["Si", 0.5, 0.1667, 0.4622], ["Si", 0.6667, 0.5, 0.4622], ["Si", 0.8333, 0.8333, 0.4622], ["Si", 0.6667, 1.0, 0.4622], ["Si", 0.8333, 0.3333, 0.4622], ["Si", 0.0, 0.6667, 0.4622], ["Si", 0.0, 0.1667, 0.4622], ["C", 0.1667, 0.6667, 0.4491], ["C", 0.3333, 0.0, 0.4491], ["C", 0.1667, 0.1667, 0.4491], ["C", 0.3333, 0.5, 0.4491], ["C", 0.5, 0.8333, 0.4491], ["C", 0.5, 0.3333, 0.4491], ["C", 0.6667, 0.6667, 0.4491], ["C", 0.8333, 0.0, 0.4491], ["C", 0.6667, 0.1667, 0.4491], ["C", 0.8333, 0.5, 0.4491], ["C", 0.0, 0.8333, 0.4491], ["C", 0.0, 0.3333, 0.4491], ["Si", 0.1667, 0.6667, 0.4101], ["Si", 0.3333, 0.0, 0.4101], ["Si", 0.1667, 0.1667, 0.4101], ["Si", 0.3333, 0.5, 0.4101], ["Si", 0.5, 0.8333, 0.4101], ["Si", 0.5, 0.3333, 0.4101], ["Si", 0.6667, 0.6667, 0.4101], ["Si", 0.8333, 0.0, 0.4101], ["Si", 0.6667, 0.1667, 0.4101], ["Si", 0.8333, 0.5, 0.4101], ["Si", 0.0, 0.8333, 0.4101], ["Si", 0.0, 0.3333, 0.4101], ["C", 1.0, 0.5, 0.3972], ["C", 0.1667, 0.8333, 0.3972], ["C", 0.0, 0.0, 0.3972], ["C", 0.1667, 0.3333, 0.3972], ["C", 0.3333, 0.6667, 0.3972], ["C", 0.3333, 0.1667, 0.3972], ["C", 0.5, 0.5, 0.3972], ["C", 0.6667, 0.8333, 0.3972], ["C", 0.5, 1.0, 0.3972], ["C", 0.6667, 0.3333, 0.3972], ["C", 0.8333, 0.6667, 0.3972], ["C", 0.8333, 0.1667, 0.3972], ["Si", 1.0, 0.5, 0.3581], ["Si", 0.1667, 0.8333, 0.3581], ["Si", 0.0, 0.0, 0.3581], ["Si", 0.1667, 0.3333, 0.3581], ["Si", 0.3333, 0.6667, 0.3581], ["Si", 0.3333, 0.1667, 0.3581], ["Si", 0.5, 0.5, 0.3581], ["Si", 0.6667, 0.8333, 0.3581], ["Si", 0.5, 1.0, 0.3581], ["Si", 0.6667, 0.3333, 0.3581], ["Si", 0.8333, 0.6667, 0.3581], ["Si", 0.8333, 0.1667, 0.3581], ["C", 0.1667, 0.6667, 0.3451], ["C", 0.3333, 0.0, 0.3451], ["C", 0.1667, 0.1667, 0.3451], ["C", 0.3333, 0.5, 0.3451], ["C", 0.5, 0.8333, 0.3451], ["C", 0.5, 0.3333, 0.3451], ["C", 0.6667, 0.6667, 0.3451], ["C", 0.8333, 0.0, 0.3451], ["C", 0.6667, 0.1667, 0.3451], ["C", 0.8333, 0.5, 0.3451], ["C", 0.0, 0.8333, 0.3451], ["C", 0.0, 0.3333, 0.3451], ["H", 0.1667, 0.6667, 0.323], ["H", 0.3333, 0.0, 0.323], ["H", 0.1667, 0.1667, 0.323], ["H", 0.3333, 0.5, 0.323], ["H", 0.5, 0.8333, 0.323], ["H", 0.5, 0.3333, 0.323], ["H", 0.6667, 0.6667, 0.323], ["H", 0.8333, 0.0, 0.323], ["H", 0.6667, 0.1667, 0.323], ["H", 0.8333, 0.5, 0.323], ["H", 0.0, 0.8333, 0.323], ["H", 0.0, 0.3333, 0.323], ["Si", 0.0014, 0.5045, 0.9996], ["Si", 0.1721, 0.8361, 0.9992], ["Si", 0.9962, 0.9942, 0.9984], ["Si", 0.1679, 0.3278, 0.999], ["Si", 0.3294, 0.6624, 0.9998], ["Si", 0.3372, 0.1701, 0.999], ["Si", 0.4999, 0.5016, 0.01], ["Si", 0.661, 0.8332, 0.9989], ["Si", 0.5023, 0.0043, 0.0001], ["Si", 0.6731, 0.336, 0.0011], ["Si", 0.8308, 0.6635, 0.9986], ["Si", 0.8364, 0.1687, 0.9977], ["C", 0.1677, 0.6679, 0.0133], ["C", 0.3362, 0.0043, 0.0128], ["C", 0.1658, 0.1623, 0.0122], ["C", 0.3307, 0.4969, 0.0136], ["C", 0.4965, 0.8326, 0.0126], ["C", 0.5031, 0.3351, 0.0138], ["C", 0.6675, 0.6694, 0.0132], ["C", 0.8317, 0.9993, 0.0116], ["C", 0.6704, 0.1682, 0.0129], ["C", 0.8352, 0.5022, 0.0135], ["C", 0.9993, 0.8302, 0.0118], ["C", 0.0032, 0.3351, 0.0116], ["Si", 0.1668, 0.6674, 0.0517], ["Si", 0.3331, 0.0004, 0.0516], ["Si", 0.1655, 0.1647, 0.0513], ["Si", 0.3314, 0.4993, 0.053], ["Si", 0.4991, 0.8338, 0.0515], ["Si", 0.5003, 0.3325, 0.0531], ["Si", 0.6682, 0.6683, 0.0529], ["Si", 0.8329, 0.0005, 0.051], ["Si", 0.6682, 0.1668, 0.0517], ["Si", 0.8346, 0.5008, 0.0519], ["Si", 0.0001, 0.8323, 0.0511], ["Si", 0.0, 0.3329, 0.0511], ["C", 0.1667, 0.5, 0.0649], ["C", 0.3333, 0.8333, 0.0649], ["C", 0.1667, 1.0, 0.0649], ["C", 0.3333, 0.3333, 0.0649], ["C", 0.5, 0.6667, 0.0649], ["C", 0.5, 0.1667, 0.0649], ["C", 0.6667, 0.5, 0.0649], ["C", 0.8333, 0.8333, 0.0649], ["C", 0.6667, 1.0, 0.0649], ["C", 0.8333, 0.3333, 0.0649], ["C", 0.0, 0.6667, 0.0649], ["C", 0.0, 0.1667, 0.0649], ["Si", 0.1667, 0.5, 0.104], ["Si", 0.3333, 0.8333, 0.104], ["Si", 0.1667, 1.0, 0.104], ["Si", 0.3333, 0.3333, 0.104], ["Si", 0.5, 0.6667, 0.104], ["Si", 0.5, 0.1667, 0.104], ["Si", 0.6667, 0.5, 0.104], ["Si", 0.8333, 0.8333, 0.104], ["Si", 0.6667, 1.0, 0.104], ["Si", 0.8333, 0.3333, 0.104], ["Si", 0.0, 0.6667, 0.104], ["Si", 0.0, 0.1667, 0.104], ["C", 0.1667, 0.6667, 0.1171], ["C", 0.3333, 0.0, 0.1171], ["C", 0.1667, 0.1667, 0.1171], ["C", 0.3333, 0.5, 0.1171], ["C", 0.5, 0.8333, 0.1171], ["C", 0.5, 0.3333, 0.1171], ["C", 0.6667, 0.6667, 0.1171], ["C", 0.8333, 0.0, 0.1171], ["C", 0.6667, 0.1667, 0.1171], ["C", 0.8333, 0.5, 0.1171], ["C", 0.0, 0.8333, 0.1171], ["C", 0.0, 0.3333, 0.1171], ["Si", 0.1667, 0.6667, 0.1561], ["Si", 0.3333, 0.0, 0.1561], ["Si", 0.1667, 0.1667, 0.1561], ["Si", 0.3333, 0.5, 0.1561], ["Si", 0.5, 0.8333, 0.1561], ["Si", 0.5, 0.3333, 0.1561], ["Si", 0.6667, 0.6667, 0.1561], ["Si", 0.8333, 0.0, 0.1561], ["Si", 0.6667, 0.1667, 0.1561], ["Si", 0.8333, 0.5, 0.1561], ["Si", 0.0, 0.8333, 0.1561], ["Si", 0.0, 0.3333, 0.1561], ["C", 1.0, 0.5, 0.169], ["C", 0.1667, 0.8333, 0.169], ["C", 0.0, 0.0, 0.169], ["C", 0.1667, 0.3333, 0.169], ["C", 0.3333, 0.6667, 0.169], ["C", 0.3333, 0.1667, 0.169], ["C", 0.5, 0.5, 0.169], ["C", 0.6667, 0.8333, 0.169], ["C", 0.5, 1.0, 0.169], ["C", 0.6667, 0.3333, 0.169], ["C", 0.8333, 0.6667, 0.169], ["C", 0.8333, 0.1667, 0.169], ["Si", 1.0, 0.5, 0.2081], ["Si", 0.1667, 0.8333, 0.2081], ["Si", 0.0, 0.0, 0.2081], ["Si", 0.1667, 0.3333, 0.2081], ["Si", 0.3333, 0.6667, 0.2081], ["Si", 0.3333, 0.1667, 0.2081], ["Si", 0.5, 0.5, 0.2081], ["Si", 0.6667, 0.8333, 0.2081], ["Si", 0.5, 1.0, 0.2081], ["Si", 0.6667, 0.3333, 0.2081], ["Si", 0.8333, 0.6667, 0.2081], ["Si", 0.8333, 0.1667, 0.2081], ["C", 0.1667, 0.6667, 0.2211], ["C", 0.3333, 0.0, 0.2211], ["C", 0.1667, 0.1667, 0.2211], ["C", 0.3333, 0.5, 0.2211], ["C", 0.5, 0.8333, 0.2211], ["C", 0.5, 0.3333, 0.2211], ["C", 0.6667, 0.6667, 0.2211], ["C", 0.8333, 0.0, 0.2211], ["C", 0.6667, 0.1667, 0.2211], ["C", 0.8333, 0.5, 0.2211], ["C", 0.0, 0.8333, 0.2211], ["C", 0.0, 0.3333, 0.2211], ["H", 0.1667, 0.6667, 0.2432], ["H", 0.3333, 0.0, 0.2432], ["H", 0.1667, 0.1667, 0.2432], ["H", 0.3333, 0.5, 0.2432], ["H", 0.5, 0.8333, 0.2432], ["H", 0.5, 0.3333, 0.2432], ["H", 0.6667, 0.6667, 0.2432], ["H", 0.8333, 0.0, 0.2432], ["H", 0.6667, 0.1667, 0.2432], ["H", 0.8333, 0.5, 0.2432], ["H", 0.0, 0.8333, 0.2432], ["H", 0.0, 0.3333, 0.2432], ["O", 0.6912, 0.8862, 0.8064], ["O", 0.9522, 0.8564, 0.8292], ["Ca", 0.2677, 0.7306, 0.7515], ["Ca", 0.2088, 0.5068, 0.6814], ["O", 0.2888, 0.0079, 0.7254], ["Ca", 0.2077, 0.4711, 0.8141], ["O", 0.182, 0.3248, 0.9654], ["O", 0.5775, 0.8799, 0.9068], ["O", 0.1675, 0.267, 0.7175], ["O", 0.4017, 0.6608, 0.8422], ["O", 0.1628, 0.302, 0.6564], ["La", 0.5739, 0.1657, 0.633], ["O", 0.1104, 0.6113, 0.6543], ["O", 0.0044, 0.5009, 0.6], ["La", 0.116, 0.7732, 0.6863], ["O", 0.8409, 0.178, 0.9638], ["O", 0.8234, 0.1495, 0.602], ["O", 0.4836, 0.3021, 0.6589], ["O", 0.6092, 0.7827, 0.5983], ["O", 0.3764, 0.9366, 0.6589], ["La", 0.333, 0.1963, 0.6969], ["Ca", 0.4914, 0.6624, 0.8861], ["O", 0.6634, 0.467, 0.8503], ["Ca", 0.744, 0.3767, 0.6933], ["Ca", 0.1739, 0.1313, 0.9392], ["O", 0.5445, 0.3381, 0.7285], ["O", 0.94, 0.2907, 0.797], ["O", 0.6193, 0.1561, 0.8394], ["Ca", 0.4862, 0.0938, 0.7501], ["O", 0.8897, 0.411, 0.7311], ["Ca", 0.668, 0.1883, 0.9392], ["O", 0.3626, 0.2017, 0.966], ["O", 0.5918, 0.9809, 0.7316], ["O", 0.5111, 0.015, 0.9664], ["O", 0.6705, 0.3506, 0.6006], ["Ca", 0.4331, 0.4884, 0.744], ["La", 0.4872, 0.9064, 0.8252], ["O", 0.0628, 0.7479, 0.7595], ["O", 0.6436, 0.8167, 0.9658], ["La", 0.9396, 0.0759, 0.8129], ["La", 0.0525, 0.3855, 0.9352], ["O", 0.6241, 0.6085, 0.9115], ["Ca", 0.1717, 0.2918, 0.8797], ["Ca", 0.9946, 0.1103, 0.6818], ["O", 0.4065, 0.6224, 0.6543], ["O", 0.8356, 0.5676, 0.7981], ["Ca", 0.1767, 0.004, 0.6278], ["La", 0.1155, 0.9374, 0.8757], ["Ca", 0.008, 0.7035, 0.9385], ["La", 0.6973, 0.8589, 0.7535], ["La", 0.5048, 0.2381, 0.8698], ["La", 0.3846, 0.8243, 0.9379], ["La", 0.38, 0.4172, 0.6323], ["La", 0.7971, 0.9026, 0.929], ["Ca", 0.784, 0.5599, 0.8912], ["O", 0.7628, 0.9312, 0.6698], ["La", 0.0938, 0.7689, 0.8074], ["O", 0.3458, 0.1821, 0.6014], ["Ca", 0.7896, 0.9316, 0.6231], ["O", 0.1131, 0.9939, 0.6741], ["O", 0.8533, 0.6079, 0.6795], ["O", 0.3171, 0.6365, 0.9667], ["O", 0.6181, 0.3287, 0.9098], ["O", 0.5473, 0.688, 0.7178], ["O", 0.1712, 0.83, 0.6012], ["O", 0.9986, 0.5155, 0.9661], ["O", 0.3708, 0.9021, 0.7858], ["O", 0.7956, 0.2992, 0.6547], ["Ca", 0.9987, 0.3328, 0.6277], ["O", 0.6709, 0.3434, 0.9678], ["O", 0.2812, 0.1685, 0.8912], ["O", 0.9279, 0.8061, 0.9038], ["O", 0.9886, 0.9832, 0.9648], ["O", 0.192, 0.3655, 0.5994], ["O", 0.0033, 0.0037, 0.6016], ["O", 0.8043, 0.6504, 0.9652], ["O", 0.8552, 0.7976, 0.7289], ["O", 0.259, 0.5132, 0.9007], ["La", 0.5594, 0.4543, 0.9463], ["O", 0.1889, 0.842, 0.9659], ["Ca", 0.3089, 0.7562, 0.6268], ["La", 0.8159, 0.5737, 0.7496], ["O", 0.824, 0.6729, 0.6016], ["O", 0.2686, 0.7037, 0.707], ["O", 0.9726, 0.5196, 0.9022], ["La", 0.5074, 0.8528, 0.6892], ["Ca", 0.0727, 0.957, 0.7436], ["Ca", 0.7342, 0.7227, 0.6887], ["O", 0.0626, 0.5595, 0.8315], ["O", 0.4866, 0.9757, 0.6], ["O", 0.213, 0.8273, 0.9054], ["O", 0.2421, 0.5071, 0.767], ["Ca", 0.8776, 0.5452, 0.6323], ["O", 0.0051, 0.1597, 0.9114], ["La", 0.8223, 0.3787, 0.8235], ["O", 0.2559, 0.8768, 0.8458], ["La", 0.6951, 0.6631, 0.8179], ["La", 0.1774, 0.6449, 0.8748], ["La", 0.0217, 0.3145, 0.7506], ["O", 0.6232, 0.6176, 0.7731], ["O", 0.9562, 0.0575, 0.7662], ["O", 0.1415, 0.256, 0.8352]]}, "definitions": "The barrier for holes is the channel's valence edge less the insulator's, and that for electrons is the insulator's conduction edge less the channel's. By our own rule, the glass's valence edge passes over one filled level for every 20 anions, which in oxides usually puts it 0.2 to 0.7 eV under the highest, and with nitrogen can put it further. Its conduction edge passes over up to as many empty levels that are spread over fewer than ten atoms.", "run_times": ["r²SCAN and HSE06 on the channel's crystal (8 atoms): 8 s on 16 vCPUs (Intel Xeon).", "melt, quench and vibrations of the glass with PET-MAD, 6 runs (99 atoms): 1,906 to 2,664 s each on 4 vCPUs (AMD EPYC).", "r²SCAN relaxation of the glass in the DFT code, 6 runs (99 atoms): 201 to 595 s each on 16 vCPUs (AMD EPYC).", "levels of the glass in the DFT code, once with HSE06 and twice with dielectric-dependent PBE0, 6 runs (99 atoms): 333 to 953 s each on 16 vCPUs (AMD EPYC, Intel Xeon).", "melt and quench of the insulator on the channel with PET-MAD, 10 runs (270 atoms): 987 to 1,570 s each on 16 vCPUs (AMD EPYC, Intel Xeon).", "r²SCAN relaxation of the stack in the DFT code, 10 runs (366 atoms): 241 to 545 s each on 16 vCPUs (AMD EPYC, Intel Xeon)."]}